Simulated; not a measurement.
{"formula": "Rb2Ni3F8", "space_group": "C2/m", "property": "magnetic ordering temperature, exchange couplings and magnons", "method": {"name": "r²SCAN+U (U = 2.4 eV on Ni) fit to collinear orders' energies, with a classical Monte Carlo", "program": "The DFT code and UppASD 6.0.2", "known_error": "On oxides and fluorides with a U it was mostly too low, and came within a quarter of the measured ordering temperature for 7 of 9 in our first test but only 1 of 11 in a second, where it gave 0.1 to 2 times the measured one, and it was far too high for a ferromagnetic iodide."}, "notes": ["These values belong to the calculated collinear order, which may well not be the real one, and another order would have others.", "The couplings are from the energies of collinear orders, with the relaxed crystal held. 24 runs were made, in cells of up to 26 atoms. The k-meshes have 24 to 48 points.", "The model leaves out anisotropy, which can hold a collinear order against a small gain.", "The Curie–Weiss temperature is much rougher than an ordering temperature, and can have the wrong sign where couplings compete.", "A coupling's neighbours are the number of such pairs that an atom of its first site has, on average.", "With the same couplings, quantum spins S would have mean-field and Curie–Weiss temperatures (S + 1)/S times as large as these classical ones.", "With a U the couplings and magnons may still be too strong. Classical spins order too low, which can hide that in the temperature.", "An element's sites are numbered as they come in the structure.", "The remaining notes are on the crystal's structure and ground state.", "In our tests on five chlorides and bromides, the gap in r²SCAN with a U was up to 1.5 eV too narrow. We have tested no fluoride, whose gap may be several eV too narrow.", "r²SCAN+U can choose the wrong magnetic order, or give one to a crystal that really has none."], "caution": "Some of these results are doubtful; see the notes after them.", "values": {"curie_temperature_K": null, "mean_field_temperature_K": null, "curie_weiss_temperature_K": 3.9, "model_keeps_the_order": false, "magnon_bandwidth_meV": null, "mean_spins_with_what_they_induce_μB": {"Ni1": 2.0, "Ni2": 2.0}, "chief_couplings": [{"pair": "Ni2–Ni2", "distance_Å": 3.04, "neighbours": 1, "J_meV": 1.4}, {"pair": "Ni2–Ni2", "distance_Å": 3.18, "neighbours": 1, "J_meV": 0.15}, {"pair": "Ni2–Ni2", "distance_Å": 5.35, "neighbours": 2, "J_meV": 0.0}, {"pair": "Ni2–Ni2", "distance_Å": 6.15, "neighbours": 2, "J_meV": 0.0}, {"pair": "Ni2–Ni2", "distance_Å": 6.22, "neighbours": 2, "J_meV": -0.1}, {"pair": "Ni2–Ni2", "distance_Å": 6.22, "neighbours": 2, "J_meV": -0.07}, {"pair": "Ni1–Ni2", "distance_Å": 3.11, "neighbours": 4, "J_meV": 0.09}, {"pair": "Ni1–Ni2", "distance_Å": 5.34, "neighbours": 4, "J_meV": -0.01}, {"pair": "Ni1–Ni1", "distance_Å": 5.35, "neighbours": 2, "J_meV": 0.01}, {"pair": "Ni1–Ni1", "distance_Å": 6.22, "neighbours": 2, "J_meV": -0.01}]}, "structure": {"cell": {"a": 13.051, "b": 6.219, "c": 5.345, "beta": 108.12}, "sites": [["Rb", "4i", 0.2727, 0, 0.8244], ["Ni", "2a", 0, 0, 0], ["Ni", "4h", 0, 0.2557, 0.5], ["F", "4i", 0.0849, 0, 0.398], ["F", "4i", 0.4058, 0, 0.5346], ["F", "8j", 0.085, 0.2199, 0.8785]], "relaxed_in": "r²SCAN+U (U = 2.4 eV on Ni)", "starting_structure": "a calculated one from the Alexandria database"}, "ground_state": {"method": "r²SCAN+U", "program": "dft", "energy_above_hull_meV_per_atom": 57, "magnetic_order": "ferromagnetic", "kind_of_order_is_decided_in_this_method": false}, "notes_on_the_results": {"notes": ["They are fitted to E = −Σ J e·e over pairs of unit vectors, so a positive J favours parallel spins. There are 15 couplings, out to 7.2 Å, which take in those of longer bonds. Of the couplings, 5 are too small to tell from none, and taken as none. The fit misses the energies by 0.00 meV per spin, where those energies span 1.2 meV per spin.", "All of one atom's couplings add up to: Ni1 +0.33, Ni2 +1.36 meV.", "Cooled in UppASD, the model ends in a spiral or canted state, 0.06 meV per spin below this order. That gain is 10.8% of the cooled state's energy. In that state the Ni1–Ni2 pairs at 3.11 Å that are parallel in this order have a mean cosine of +0.34, and the Ni2–Ni2 pairs at 6.22 Å that are parallel in this order have a mean cosine of +0.02.", "In a classical Monte Carlo (UppASD) the cooled state orders at 0.75 K, against 6.3 K in mean field. Since that state isn't the collinear order that was calculated, neither of its temperatures is given as a value. In one direction its order has next to no stiffness, since its layers or chains are hardly coupled or since couplings cancel, and a lone layer or chain of such spins never quite orders. So the Monte Carlo's figure is only an estimate: the temperature at which the order spreads across the finite sample that was simulated, or across one of its layers. Whether and where the real crystal orders would depend on its anisotropy and on quantum fluctuations, which are left out.", "The remaining notes are on the crystal's structure and ground state.", "The magnetic order is undecided, since the lowest states are too close to rank with confidence.", "The gap depends on the order: in r²SCAN+U and on the same k-points, another state, with opposed spins and no net moment, has a gap that is 0.12 eV wider."]}, "run_times": {"this_property": ["r²SCAN+U single point, 21 runs (26 atoms, spin-polarised): from 8 s to 49 s (both of those: 24 k-points) on 16 vCPUs, summing to 5.5 min.", "r²SCAN+U single point, 3 runs (13 atoms, 48 k-points, spin-polarised): 21 to 31 s each on 4 vCPUs (Intel Xeon), summing to 73 s.", "UppASD, classical Heisenberg Monte Carlo temperature scan with the model's ground state (3 spins and 20 couplings per cell, supercells of some thousands of spins): 1.9 min on 16 vCPUs (AMD EPYC).", "Together these used 2.0 vCPU-hours."]}}